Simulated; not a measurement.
{"conductor": "Ru (hcp)", "grain_boundary": "asymmetric 64° boundary (8 -9 1 12)/(3 2 -5 -18)", "guest": "O", "series": ["One O atom in each repeat of the asymmetric 64° boundary (8 -9 1 12)/(3 2 -5 -18) of Ru (hcp)"], "method_of_the_energies": "Plane-wave PAW DFT in our DFT code, at 0 K, without vibrations or spin–orbit coupling. The periodic cell has 288 atoms, and two boundaries about 16 Å apart, which an inversion makes alike. r²SCAN relaxed its atoms (to 0.015 eV/Å, on a coarser mesh, and without the program's test for saddles) and its third vector. The energies are single points on a mesh of 16 k-points in the whole zone, in a single layer along the normal, with a Gaussian smearing of 0.15 eV extrapolated to none, and with the search for lower electronic states on. Those in PBEsol and RPBE are on r²SCAN's structures, scaled evenly to each method's own bulk volume. The plane waves fade out smoothly around 540 eV in r²SCAN, 510 eV in PBEsol and 510 eV in RPBE. The segregation energy is the cost of moving the guest to the boundary from the perfect crystal, so a negative one favours the boundary. In the perfect crystal the guest has the lowest of 3 forms that r²SCAN relaxed, in holes that a learned potential proposed or in an atom's place. That cell is fixed, and has 144 sites and 66 k-points. Any of the host's atoms that are gained or lost count at the bulk's energy. The clean boundary has the same cutoffs and k-points.", "method_of_the_resistance": "Landauer transmission at zero bias between two semi-infinite perfect crystals, from plane-wave PAW DFT in our DFT code, in r²SCAN, PBEsol and LAK (the meta-GGA of Lebeda, Aschebrock and Kümmel), all on one structure. The junction's potential comes from a slab of 420 atoms, with about 15 Å or more of each crystal, k-points that span 38 Å or more, a Gaussian smearing of 0.1 eV and no search for lower electronic states. Each crystal's potential comes from a bulk run of its own. The plane waves fade out smoothly around 540 eV in r²SCAN, 510 eV in PBEsol and 570 eV in LAK. The conductance per area, G, is averaged over the electrons' energies at 300 K, with the atoms at rest, and is summed over 42 inequivalent k-points in r²SCAN, on a fixed mesh of 10×8. With G₁ and G₂ the perfect crystals' ballistic conductances, the specific resistance is 1/G − (1/G₁ + 1/G₂)/2, a formula that takes the arriving electrons' directions to be randomised. 1 fΩ m² is 10⁻¹⁵ Ω m². The junction is one boundary of the periodic cell, cut midway to the next on each side, and not relaxed again. The program's second, refined self-consistent run was left out.", "structure_found_by": "The clean boundary is the lowest that r²SCAN relaxed after a search on learned potentials. The learned potential PET-MAD relaxed one O atom in each of 186 of the boundary's holes, which gave 159 unlike sites that lie within 4 Å of its plane and beside a disturbed atom. This series takes that potential's three lowest, and others spread evenly over its ranks. This one was number 64 from the lowest, and r²SCAN relaxed it, with no annealing. The guests repeat with the cell.", "tests": "For three lone O and C atoms at such boundaries in Ru and Cu, finer meshes at the boundary changed the segregation energy by at most 0.025 eV (2.5%). A finer sum over k-points, with 15 Å of each crystal in place of 11, changed the added resistance by at most 3% of itself. Thicker grains weren't tested with a guest. Without one, grains about 1.7 times as thick changed the resistance by 7% in MoSi2, by 4% in Cu and by under 2% in seven other conductors. On 15 ordered grain boundaries in 11 conductors, 25 Å of each crystal in the slab changed the resistance by at most 0.5%. As a second code, SIESTA with TBtrans repeated 21 of our smaller general boundaries and faults in PBEsol, on the same structures and by the same formula. Of those, 9 had guests, and all were drawn at random. Our DFT code's whole resistance differed from SIESTA's by a median 0.9%, and by at most 19%.", "lab_check": "We found no usable measurement of what a known amount of an impurity adds to a boundary's resistance. On elemental metals' clean boundaries this method missed its lab check, as in earlier studies, since real polycrystals resisted up to several times as much. These energies haven't been compared with measurements.", "geometry": {"chosen": "At random, from the boundaries with unlike planes on the two sides that fit a small periodic cell, are turned by over 15° and lie over 10° from a symmetric one. It stands for a general boundary, but isn't a draw from a real film's.", "lower grain": {"plane": "(8 -9 1 12)", "along_x": "[-2 -5 7 -3]"}, "upper grain": {"plane": "(3 2 -5 -18)", "along_x": "[-5 -2 7 -3]"}, "disorientation_deg": 64, "that_smallest_equivalent_rotation's_axis_from_the_boundary's_normal_deg": 71, "largest_strain_of_either_grain_in_the_plane_percent": 0.09, "r²SCAN_lattice_constants_A": [2.704, 2.704, 4.262]}, "guests_per_nm2": 0.8, "segregation_energy_eV": {"r²SCAN": -1.44, "PBEsol": -1.49, "RPBE": -1.33}, "resistance": {"r²SCAN": {"specific_resistance_fOhm_m2": 0.687, "conductance_per_fOhm_m2": 0.79, "perfect_crystal's_ballistic_conductance_per_fOhm_m2": {"lower grain": 1.69, "upper grain": 1.76}, "percent_of_channels_reflected": {"lower grain": 53.3, "upper grain": 55.2}, "percent_that_must_reflect_for_want_of_a_channel_at_the_same_wavevector_of_this_cell": {"lower grain": 2.0, "upper grain": 6.0}, "change_in_the_resistance_on_every_other_k_point_percent": -0.2}, "PBEsol": {"specific_resistance_fOhm_m2": 0.687, "conductance_per_fOhm_m2": 0.7878, "perfect_crystal's_ballistic_conductance_per_fOhm_m2": {"lower grain": 1.68, "upper grain": 1.75}, "percent_of_channels_reflected": {"lower grain": 53.2, "upper grain": 55.1}, "percent_that_must_reflect_for_want_of_a_channel_at_the_same_wavevector_of_this_cell": {"lower grain": 2.0, "upper grain": 6.0}, "change_in_the_resistance_on_every_other_k_point_percent": -0.1}, "LAK": {"specific_resistance_fOhm_m2": 0.693, "conductance_per_fOhm_m2": 0.7874, "perfect_crystal's_ballistic_conductance_per_fOhm_m2": {"lower grain": 1.7, "upper grain": 1.77}, "percent_of_channels_reflected": {"lower grain": 53.6, "upper grain": 55.5}, "percent_that_must_reflect_for_want_of_a_channel_at_the_same_wavevector_of_this_cell": {"lower grain": 2.0, "upper grain": 6.0}, "change_in_the_resistance_on_every_other_k_point_percent": -0.4}}, "its_range_across_methods_as_percent_of_their_mean": 0.9, "resistivity_that_one_such_boundary_across_a_line_every_10_nm_would_add_uOhm_cm": {"r²SCAN": 6.87, "PBEsol": 6.87, "LAK": 6.93}, "the_clean_boundary": {"r²SCAN_energy_J_m2": 2.11, "specific_resistance_fOhm_m2": {"r²SCAN": 0.692, "PBEsol": 0.692, "LAK": 0.699}}, "added_resistance": {"fOhm_m2": {"r²SCAN": -0.005, "PBEsol": -0.005, "LAK": -0.006}, "as_percent_of_the_clean": {"r²SCAN": -0.7, "PBEsol": -0.7, "LAK": -0.8}, "agreement": "It's within our margin of 1.5% in every method.", "fOhm_m2_on_every_other_k_point": {"r²SCAN": -0.008, "PBEsol": -0.007, "LAK": -0.009}}, "the_boundary": {"about": "In r²SCAN, against the perfect crystal with as many atoms. An atom is disturbed if its dozen or so nearest neighbours lie, as a root mean square, over 0.26 Å from their places on either side. Those counts, the distances and the holes are of the host's atoms alone. A guest's neighbours reach to 1.25 times its shortest bond to another element, allowing for the atoms' sizes.", "guests": [{"height_over_the_boundary's_plane_A": -1.0, "neighbours_A": [["Ru", 1.93], ["Ru", 1.97], ["Ru", 2.0], ["Ru", 2.01]], "Voronoi_volume_A3": 10.2, "Bader_charge_e": -0.98}], "the_guest_in_the_bulk": {"sort": "an added atom", "neighbours_A": [["Ru", 1.88], ["Ru", 1.91], ["Ru", 1.91], ["Ru", 1.91]], "Voronoi_volume_A3": 9.9, "Bader_charge_e": -0.98}, "farthest_that_a_host_atom_moved_A": 0.37, "with_the_guests": {"repeat's_area_A2": 124.5, "excess_volume_A3_per_A2": 0.35, "disturbed_atoms_per_nm2": 34.5, "thickness_of_their_layer_A": 5.4, "change_in_pairs_within_3.24_A_per_nm2": {"Ru–Ru": -18.5}, "shortest_distances_A": {"Ru–Ru": {"here": 2.37, "in_the_bulk": 2.64}}, "roomiest_hole's_distance_to_its_atoms_A": {"here": 2.26, "in_the_bulk": 1.89}}, "clean": {"repeat's_area_A2": 124.5, "excess_volume_A3_per_A2": 0.28, "disturbed_atoms_per_nm2": 32.9, "thickness_of_their_layer_A": 5.3, "change_in_pairs_within_3.24_A_per_nm2": {"Ru–Ru": -15.3}, "shortest_distances_A": {"Ru–Ru": {"here": 2.32, "in_the_bulk": 2.64}}, "roomiest_hole's_distance_to_its_atoms_A": {"here": 2.22, "in_the_bulk": 1.89}}}, "structure": {"repeat_in_the_plane_A": [[10.6408, 0.0, 0.0], [1.3638, 11.6981, 0.0]], "lower_crystal": {"fills_the_heights_below_A": 0.0, "vectors_A": [[-10.6408, 0.0, 0.0], [-1.3638, -11.6981, 0.0], [2.4041, -1.2175, 0.2169]], "atoms_A": [["Ru", 1.792, 7.584, -2.567], ["Ru", 1.282, 7.027, -0.036]]}, "atoms_between_A": [["Ru", 10.718, 4.662, 0.042], ["Ru", 3.69, 5.828, 0.167], ["Ru", 2.491, 3.454, 0.233], ["Ru", 6.094, 4.586, 0.392], ["Ru", 4.893, 2.228, 0.468], ["Ru", 8.486, 3.363, 0.627], ["Ru", 7.291, 1.014, 0.705], ["Ru", 10.878, 2.146, 0.842], ["Ru", 11.052, 11.5, 0.896], ["Ru", 2.669, 0.936, 1.062], ["Ru", 2.842, 10.294, 1.142], ["Ru", 6.419, 11.414, 1.277], ["Ru", 5.233, 9.07, 1.327], ["Ru", 8.84, 10.206, 1.478], ["Ru", 7.625, 7.854, 1.574], ["Ru", 11.237, 9.01, 1.677], ["Ru", 10.035, 6.63, 1.766], ["Ru", 3.008, 7.781, 1.882], ["Ru", 1.801, 5.423, 1.964], ["Ru", 5.407, 6.549, 2.14], ["Ru", 4.213, 4.181, 2.14], ["Ru", 7.785, 5.328, 2.342], ["Ru", 6.607, 2.963, 2.444], ["Ru", 10.225, 4.099, 2.572], ["Ru", 9.026, 1.741, 2.672], ["Ru", 1.958, 2.897, 2.763], ["Ru", 0.761, 0.547, 2.835], ["Ru", 4.424, 1.661, 3.035], ["Ru", 4.563, 11.024, 3.118], ["Ru", 6.952, 9.808, 3.314], ["Ru", 6.777, 0.467, 3.314], ["Ru", 10.55, 10.884, 3.442], ["Ru", 9.341, 8.582, 3.494], ["Ru", 1.134, 7.43, 3.644], ["Ru", 2.329, 9.745, 3.746], ["Ru", 4.71, 8.517, 3.867], ["Ru", 3.511, 6.217, 3.93], ["Ru", 7.144, 7.259, 4.106], ["Ru", 5.964, 4.916, 4.18], ["Ru", 9.514, 6.147, 4.267], ["Ru", 8.325, 3.729, 4.345], ["Ru", 1.23, 4.931, 4.416], ["Ru", 3.74, 3.706, 4.564], ["Ru", 10.718, 2.548, 4.697], ["Ru", 2.477, 1.223, 4.698], ["Ru", 6.116, 2.395, 5.044], ["Ru", 8.544, 1.046, 5.149], ["Ru", 4.862, 0.103, 5.215], ["Ru", 8.662, 10.481, 5.302], ["Ru", 0.257, 0.041, 5.371], ["Ru", 11.043, 9.395, 5.586], ["Ru", 4.011, 10.386, 5.713], ["Ru", 6.395, 9.19, 5.72], ["Ru", 2.911, 8.085, 5.785], ["Ru", 5.244, 6.873, 5.849], ["O", 2.271, 4.118, 5.872], ["Ru", 11.266, 6.931, 6.046], ["Ru", 8.929, 7.969, 6.049], ["Ru", 9.98, 4.579, 6.194], ["Ru", 7.333, 5.153, 6.395], ["Ru", 3.934, 2.417, 6.579], ["Ru", 3.171, 5.616, 6.681], ["Ru", 8.395, 2.749, 6.81], ["Ru", 2.119, 0.688, 7.124], ["Ru", 6.754, 0.458, 7.184], ["Ru", 1.354, 3.179, 7.382], ["Ru", 1.842, 10.323, 7.552], ["Ru", 7.035, 7.484, 7.581], ["Ru", 6.106, 3.043, 7.671], ["Ru", 10.409, 1.173, 7.899], ["Ru", 6.427, 10.194, 7.906], ["Ru", 0.81, 5.721, 8.07], ["Ru", 4.472, 8.158, 8.079], ["Ru", 10.664, 8.415, 8.145], ["Ru", 5.389, 5.582, 8.145], ["Ru", 4.455, 0.894, 8.392], ["Ru", 10.05, 10.891, 8.549], ["Ru", 9.76, 3.833, 8.612], ["Ru", 3.644, 3.605, 8.784], ["Ru", 9.033, 6.345, 8.799], ["Ru", 4.056, 10.627, 8.916], ["Ru", 7.94, 1.831, 9.129], ["Ru", 3.058, 6.176, 9.196], ["Ru", 8.346, 8.964, 9.258], ["Ru", 1.93, 1.601, 9.443], ["Ru", 7.309, 4.412, 9.508], ["Ru", 2.319, 8.691, 9.573], ["Ru", 7.685, 11.518, 9.732], ["Ru", 1.326, 4.093, 9.926], ["Ru", 1.585, 11.301, 9.977], ["Ru", 6.566, 6.968, 10.008], ["Ru", 5.56, 2.423, 10.185], ["Ru", 11.203, 6.779, 10.297], ["Ru", 5.907, 9.513, 10.38], ["Ru", 10.2, 2.137, 10.502], ["Ru", 10.545, 9.32, 10.633], ["Ru", 4.87, 4.99, 10.636], ["Ru", 3.84, 0.403, 10.83], ["Ru", 9.49, 4.782, 10.925], ["Ru", 4.204, 7.584, 11.019], ["Ru", 8.497, 0.169, 11.085], ["Ru", 8.813, 7.331, 11.291], ["Ru", 3.184, 2.985, 11.295], ["Ru", 3.489, 10.132, 11.428], ["Ru", 7.783, 2.778, 11.555], ["Ru", 2.468, 5.584, 11.717], ["Ru", 8.126, 9.893, 11.739], ["Ru", 1.444, 0.998, 11.93], ["Ru", 7.103, 5.339, 11.985], ["Ru", 1.777, 8.168, 12.108], ["Ru", 6.077, 0.779, 12.186], ["Ru", 0.738, 3.584, 12.374], ["Ru", 6.404, 7.929, 12.423], ["Ru", 11.737, 10.724, 12.546], ["Ru", 5.394, 3.36, 12.65], ["Ru", 10.695, 6.179, 12.787], ["Ru", 5.723, 10.488, 12.83], ["Ru", 9.669, 1.599, 12.995], ["Ru", 4.693, 5.952, 13.081], ["Ru", 10.017, 8.745, 13.191], ["Ru", 3.674, 1.366, 13.298], ["Ru", 8.988, 4.185, 13.442], ["Ru", 4.01, 8.511, 13.5], ["Ru", 9.321, 11.316, 13.624], ["Ru", 2.985, 3.957, 13.735], ["Ru", 8.3, 6.768, 13.864], ["Ru", 3.32, 11.083, 13.932], ["Ru", 7.273, 2.193, 14.082], ["Ru", 2.292, 6.541, 14.159], ["Ru", 7.611, 9.338, 14.288], ["Ru", 1.271, 1.964, 14.379], ["Ru", 6.579, 4.787, 14.517], ["Ru", 1.598, 9.109, 14.575], ["Ru", 5.56, 0.207, 14.722], ["Ru", 0.579, 4.554, 14.811], ["Ru", 5.891, 7.357, 14.946], ["Ru", 11.552, 11.674, 15.011], ["Ru", 4.868, 2.793, 15.171], ["Ru", 10.525, 7.132, 15.235], ["Ru", 5.207, 9.93, 15.378], ["Ru", 9.502, 2.564, 15.449], ["Ru", 4.176, 5.374, 15.608], ["Ru", 9.838, 9.693, 15.664], ["Ru", 3.149, 0.802, 15.812]], "upper_crystal": {"fills_the_heights_above_A": 15.849, "vectors_A": [[-10.6408, 0.0, 0.0], [-1.3638, -11.6981, 0.0], [-1.0267, -4.5604, 0.2167]], "atoms_A": [["Ru", 3.15, 0.81, 15.813], ["Ru", 1.954, -0.61, 13.934]]}}, "run_times": ["relaxations of the guest in the boundary's holes, on the learned potential PET-MAD (288 atoms): 1,490 s on 32 vCPUs (AMD EPYC).", "r²SCAN relaxation of the boundary with its guest, in our DFT code (288 atoms): 27 s on one H200.", "r²SCAN single points of the grains' perfect crystals, in our DFT code, 2 runs (2 atoms): 10 to 17 s each on one H200.", "r²SCAN relaxation of the clean boundary, in our DFT code (286 atoms): 11 s on one H200.", "relaxations of the guest in the perfect crystal's holes, on the learned potential PET-MAD (145 atoms): 95 s on 16 vCPUs (Intel Xeon).", "r²SCAN relaxation of the guest in the perfect crystal, in our DFT code, 3 runs (144 to 145 atoms): 184 to 344 s each on 16 vCPUs (AMD EPYC).", "r²SCAN single point of the perfect supercell, in our DFT code (144 atoms): 56 s on 16 vCPUs (AMD EPYC).", "r²SCAN single point of the guest in the perfect crystal, in our DFT code (145 atoms): 90 s on one H200.", "r²SCAN single point of the perfect supercell, in our DFT code (144 atoms): 72 s on one H200.", "PBEsol relaxation of the bulk, in our DFT code (2 atoms): 8 s on 16 vCPUs (AMD EPYC).", "PBEsol single point of the guest in the perfect crystal, in our DFT code (145 atoms): 56 s on one H200.", "PBEsol single point of the perfect supercell, in our DFT code (144 atoms): 40 s on one H200.", "RPBE relaxation of the bulk, in our DFT code (2 atoms): 9 s on 16 vCPUs (AMD EPYC).", "RPBE single point of the guest in the perfect crystal, in our DFT code (145 atoms): 57 s on one H200.", "RPBE single point of the perfect supercell, in our DFT code (144 atoms): 44 s on one H200.", "r²SCAN single point of the bicrystal with its guests, in our DFT code (288 atoms): 131 s on one H200.", "PBEsol single point of the bicrystal with its guests, in our DFT code (288 atoms): 59 s on one H200.", "PBEsol single points of the grains' perfect crystals, in our DFT code (2 atoms): 16 s on one H200.", "RPBE single point of the bicrystal with its guests, in our DFT code (288 atoms): 63 s on one H200.", "RPBE single points of the grains' perfect crystals, in our DFT code (2 atoms): 11 s on one H200.", "r²SCAN single point of the bicrystal, in our DFT code (286 atoms): 116 s on one H200.", "PBEsol single point of the bicrystal, in our DFT code (286 atoms): 81 s on one H200.", "RPBE single point of the bicrystal, in our DFT code (286 atoms): 64 s on one H200.", "r²SCAN transmission in our DFT code, 2 runs (419 to 420 atoms): 437 to 440 s each on one H200.", "PBEsol transmission in our DFT code, 2 runs (419 to 420 atoms): 388 to 396 s each on one H200.", "LAK transmission in our DFT code, 2 runs (419 to 420 atoms): 487 to 493 s each on one H200.", "r²SCAN relaxation of the boundary with its guests taken out again, in our DFT code (286 atoms): 19 s on one H200."]}